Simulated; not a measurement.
{"formula": "La2GaGe", "space_group": "Amm2", "property": "Bader charges", "method": {"name": "r²SCAN, with Bader's analysis of the density", "program": "our DFT code", "known_error": "In our tests on over 100 crystals, our DFT code's and VASP's mean charges of an element differed by 0.01 e in the median, and by about 0.3 e at most, in perchlorates, where our DFT code's match a calculation with all the electrons."}, "notes": ["A Bader charge is not an oxidation state: in a salt it's usually smaller, and in an alloy it also counts how the atoms share the space.", "Our own script averages the atoms' charges, and gives any maximum of the density on a bond between two like atoms of a non-metal or metalloid to those atoms.", "Electrons between the atoms, as in an electride, count as an atom's unless the density has a maximum there.", "The remaining notes are on the crystal's structure and ground state.", "r²SCAN can give a metal moments that are too large, or that the real one lacks, and can choose the wrong order."], "caution": "The crystal's structure or ground state is in some doubt; see the notes after the results.", "values": {"mean_charges_e": {"La": 1.26, "Ga": -1.05, "Ge": -1.47}, "mean_basin_volumes_Å3": {"La": 26.4, "Ga": 27.4, "Ge": 30.2}}, "structure": {"cell": {"a": 4.193, "b": 4.58, "c": 11.493}, "sites": [["La", "2a", 0, 0, 0], ["La", "2b", 0.5, 0, 0.2822], ["Ga", "2a", 0, 0, 0.7107], ["Ge", "2b", 0.5, 0, 0.5706]], "relaxed_in": "r²SCAN", "starting_structure": "a calculated one from the Open Quantum Materials Database"}, "ground_state": {"method": "r²SCAN", "program": "our DFT code", "energy_above_hull_meV_per_atom": 25, "magnetic_order": "ferromagnetic", "kind_of_order_is_decided_in_this_method": false}, "notes_on_the_results": {"notes": ["The remaining notes are on the crystal's structure and ground state.", "The magnetic order is undecided, since a rougher run with opposed spins, which are slight within the atomic spheres, ended near or below parallel spins and wasn't followed up."]}, "run_times": {"this_property": ["Our DFT code, r²SCAN single point with Bader charges (4 atoms, 1,760 k-points, spin-polarised): 78 s on 16 vCPUs (AMD EPYC)."]}}